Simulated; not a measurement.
{"formula": "C11H18N4S3", "space_group": "P2_1", "property": "spin–orbit splittings at the band edges", "method": {"name": "r²SCAN with spin–orbit coupling", "program": "dft", "known_error": "In our tests on 11 semiconductors with no atom heavier than tellurium, r²SCAN's split-off energies were typically 5% under the measured ones (in Carrier and Wei, arXiv:cond-mat/0403409), while its gaps are usually too narrow, and its spin splittings have had only one test against measurement (Sakano et al., arXiv:1205.3005)."}, "notes": ["The bands, and so the gap, were made self-consistent with spin–orbit coupling, with no atom moved.", "Coordinates of k are in the reciprocal axes of the conventional cell.", "The remaining notes are on the crystal's structure and ground state.", "In a crystal of molecules, the gap in r²SCAN+rVV10 was typically 35 to 45% narrower than by G₀W₀ in our tests."], "structure": {"cell": {"a": 5.546, "b": 9.771, "c": 12.781, "beta": 101.36}, "sites": [["C", "2a", -0.0091, 0, 0.1651], ["C", "2a", 0.0332, 0.2916, 0.5925], ["C", "2a", 0.0296, 0.2896, 0.2428], ["C", "2a", 0.0597, 0.2126, 0.0604], ["C", "2a", 0.0977, 0.0597, 0.0733], ["C", "2a", 0.1448, 0.8723, 0.4906], ["C", "2a", 0.2242, 0.5812, 0.8104], ["C", "2a", 0.2322, 0.72, 0.6455], ["C", "2a", 0.3283, 0.3937, 0.1648], ["C", "2a", 0.3897, 0.7104, 0.2167], ["C", "2a", 0.4891, 0.5851, 0.2822], ["H", "2a", -0.0301, 0.8289, 0.3274], ["H", "2a", 0.0166, 0.6834, 0.4117], ["H", "2a", 0.0071, 0.0142, -0.0024], ["H", "2a", 0.0728, 0.3957, 0.8548], ["H", "2a", 0.1001, 0.9815, 0.4845], ["H", "2a", 0.1337, 0.7384, 0.968], ["H", "2a", 0.1658, 0.2534, 0.0041], ["H", "2a", 0.1336, -0.0056, 0.2375], ["H", "2a", 0.2199, 0.3027, 0.5782], ["H", "2a", 0.1938, 0.7221, 0.2161], ["H", "2a", 0.2924, 0.0347, 0.0838], ["H", "2a", 0.3323, 0.521, 0.7646], ["H", "2a", 0.3353, 0.8593, 0.4812], ["H", "2a", 0.3474, 0.6174, 0.8825], ["H", "2a", 0.3231, 0.0622, 0.7269], ["H", "2a", 0.416, 0.7007, 0.1346], ["H", "2a", 0.4837, 0.8027, 0.2517], ["H", "2a", 0.4911, 0.6024, 0.367], ["N", "2a", 0.1253, 0.8288, 0.5968], ["N", "2a", 0.1422, 0.6995, 0.7412], ["N", "2a", 0.1438, 0.2915, 0.1592], ["N", "2a", 0.3369, 0.4658, 0.2518], ["S", "2a", 0.1159, 0.4119, 0.3393], ["S", "2a", 0.4384, 0.6162, 0.6054], ["S", "2a", 0.5015, 0.4135, 0.0714]], "relaxed_in": "r²SCAN+rVV10", "starting_structure": "a measured one from the Crystallography Open Database"}, "values": {"r²SCAN_gap_without_the_coupling_eV": 2.65, "r²SCAN_gap_with_the_coupling_eV": 2.65, "valence_top_at": "Γ", "conduction_bottom_at": "zone-boundary point k = (0.5, 0, −0.5)", "valence_spin_splitting_meV": 0, "valence_spin_splitting_coefficient_α_eV_Å": "under 0.05", "conduction_spin_splitting_meV": 0, "conduction_spin_splitting_coefficient_α_eV_Å": "under 0.05"}, "ground_state": {"method": "r²SCAN+rVV10", "program": "dft", "energy_above_hull_meV_per_atom": 173, "magnetic_order": "none"}, "notes_on_the_results": {"notes": ["Without the coupling, neither edge is a threefold level that lies clear of the other bands, so no split-off energy is given.", "Spins at the valence edge: the band's two branches lie within 1 meV of each other. Near Γ they have no splitting that is linear in k, or one with a coefficient under 0.05 eV Å. The fit gives about 0.027, which is too small to be resolved here.", "Spins at the conduction edge: the band's two branches lie within 1 meV of each other. Near the zone-boundary point k = (0.5, 0, −0.5) they have no splitting that is linear in k, or one with a coefficient under 0.05 eV Å.", "The remaining notes are on the crystal's structure and ground state.", "Its volume ends 6% smaller than in the measured structure from which it began. The calculation leaves out thermal and zero-point expansion."]}, "run_times": {"this_property": ["r²SCAN single point, 2 runs (72 atoms): 7 s (16 k-points) and 34 s (72 k-points) on 16 vCPUs (Intel Xeon).", "r²SCAN single point with band energies, 3 runs (72 atoms, 16 k-points): from 27 s (bands at 30 k-points) to 42 s (bands at 67 k-points) on 16 vCPUs (Intel Xeon), summing to 1.7 min.", "r²SCAN+SOC single point with band energies (72 atoms, 16 k-points, with a search for the band edges over many further k-points): 3.0 min on 16 vCPUs (Intel Xeon).", "Together these used 86 vCPU-minutes."]}}